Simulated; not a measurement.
{"material": "amorphous SiO₂/largely crystalline HfO₂ with an oxide layer of 75% W and 25% Yb", "family": "dipole layers between amorphous silica and largely crystalline hafnia", "design": {"dopant": "W", "codopant": "Yb", "share": 25}, "added_cations_1e14_per_cm2": {"W": 5.44, "Yb": 1.81}, "method": "Learned potentials made this structure. NEP89 quenched the two films, and PET-MAD relaxed them, and then, with every mass set to 25 u, melted the middle of the stack at 5000 K, held it at 3200 K for 4.5 ps, cooled it to 1400 K in 9 ps and then to 100 K, and relaxed it. r²SCAN in VASP at 420 eV (PAW, Γ point, dipole correction) then relaxed it for up to 12 steps, towards 0.12 eV/Å. Atoms tagged 0 stayed where the potentials put them, and those tagged 2 moved as one body. A threshold shift is the vacuum step of a blank, which is the same stack with a layer of HfO₂, less this stack's. The learned potential is poor for open 4f shells, so it melted Lu in place of Yb, and only the DFT relaxation tells the two apart. There Yb is trivalent, with its 4f electrons held in the core, so their levels are left out of the gap. Our DFT code has no PAW file of Eu, Gd or Yb with 4f in the core, so VASP calculated these cells. The undoped ones are our DFT code's.", "check_against_measurements": "This method missed its check: for six elements, differences between mean shifts were 0.32 V off, where 0.25 was allowed and predicting no change gives 0.44. That supports a large change's direction, and not its size. The other quantities are unchecked. No measured shift was compared for W. No measured shift was compared for Yb.", "limits": "There is no silicon channel, gate metal or fixed charge, and the layer was put at the interface by hand. The potentials have no explicit long-range electrostatics. PET-MAD's energies favour large dipoles more than r²SCAN's do, so it probably exaggerates differences between layers. The slab's free faces can set its gap. The melt's height is fixed by an assumed volume for each oxide, which the added thickness mostly repeats.", "note": "This is one small glass. Its step scatters from glass to glass by 0.6 to 1.2 V, depending on the layer, so only the mean of many is a prediction. A state's shares are of its weight inside VASP's PAW spheres, and another division would give other shares.", "zero_of_the_shifts": "The blank only adds HfO₂ to HfO₂, which should shift nothing, yet its vacuum step lies 0.26 ± 0.05 V from that of the stack with no layer, for an unknown cause. So the zero of these shifts is unsure by about that much, and those from the blank were mostly more negative than the measured ones. This layer's mean shift is negative from the blank and positive from the stack with no layer, so the calculation doesn't show which way it moves a threshold.", "threshold_shift_of_all_cells_V": {"mean": -0.183, "standard_error": 0.09, "cells": 126, "mean_from_the_stack_with_no_layer": 0.083}, "r2SCAN": {"vacuum_step_hafnia_less_silica_eV": 0.103, "slab_gap_eV": 2.604, "highest_filled_state_shares": {"O": 0.95, "Si": 0.0, "Hf": 0.05, "W": 0.0, "Yb": 0.0}, "lowest_empty_state_shares": {"O": 0.22, "Si": 0.0, "Hf": 0.01, "W": 0.76, "Yb": 0.0}, "threshold_shift_V": -1.925, "largest_force_left_eV_per_angstrom": 0.091, "dopants": {"W": {"effective_coordination_number": 4.24, "oxygen_bond_angstrom": 1.819, "share_of_its_oxygens_on_Si": 0.17, "share_of_its_oxygens_on_Hf": 0.38}, "Yb": {"effective_coordination_number": 5.79, "oxygen_bond_angstrom": 2.223, "share_of_its_oxygens_on_Si": 0.27, "share_of_its_oxygens_on_Hf": 0.36}}, "Si_O_Si_bridges": 44, "oxygens_on_one_Si": 7, "O_O_bonds": 0}, "structure_from_the_learned_potentials": {"cell_angstrom": [10.5, 10.5, 30.0], "elements": "O O Si O O O O O O Si Si Si Si O O Si O Si O O O Si Si O O Si O O Si O O O O Si O Si Si O O Si O O O O O O O O Si O O O Si O O O O Si Si Si Si O Si Si O O O O O Si O O Hf O O Hf O Hf Hf O O O Hf Hf O O Hf O Hf O Hf O O O Hf O Hf O O O O O Hf O O O O O O O O O O O O O O O O Hf O O Hf Hf O O O Hf O O Hf Hf O O O Hf O O Hf Hf O Hf Hf Hf O O O O O O O W O O O Yb O O O O O W O Yb O O O W W W O W O", "tags": "11001001010010001110111011101010100111100110100101100101011000010011101021212121212121112222221211111221222211121111211111121122221122221221212211111111111111111111111111111", "positions_angstrom": [[5.005, 3.194, 10.5], [4.213, 8.977, 9.601], [0.344, 5.976, 6.054], [9.718, 9.804, 5.243], [2.404, 2.928, 12.591], [4.152, 6.838, 7.741], [7.251, 0.693, 5.127], [5.573, 5.642, 9.731], [0.529, 8.757, 7.362], [6.168, 3.118, 11.66], [0.458, 9.596, 8.734], [3.5, 6.407, 6.314], [7.144, 8.121, 12.403], [6.832, 5.11, 6.604], [0.654, 3.058, 7.786], [5.507, 4.121, 6.473], [6.839, 10.385, 9.603], [1.038, 8.419, 10.843], [8.025, 5.646, 9.013], [6.113, 8.684, 7.747], [1.053, 4.764, 11.241], [4.676, 4.315, 9.402], [7.078, 5.623, 10.343], [4.323, 5.068, 5.857], [0.714, 8.906, 12.323], [3.414, 10.45, 9.767], [10.047, 8.458, 17.761], [5.189, 3.599, 7.981], [1.319, 1.988, 8.878], [5.562, 2.706, 5.601], [2.21, 5.663, 14.766], [8.28, 10.356, 7.33], [5.578, 3.43, 13.08], [6.818, 10.139, 8.014], [4.544, 0.043, 5.211], [1.076, 3.218, 11.779], [2.432, 5.563, 10.887], [6.737, 1.568, 11.582], [10.219, 8.713, 9.864], [5.759, 1.071, 5.764], [3.595, 9.379, 7.361], [6.244, 9.39, 11.947], [6.565, 7.495, 13.814], [9.48, 6.137, 6.984], [1.823, 7.084, 10.54], [8.721, 3.647, 7.335], [3.735, 7.748, 5.352], [1.86, 9.65, 9.945], [0.486, 8.895, 5.727], [2.865, 1.291, 8.958], [7.274, 6.957, 11.272], [1.92, 6.02, 6.532], [4.563, 8.34, 8.165], [10.253, 2.897, 12.694], [1.916, 9.595, 5.283], [3.483, 5.665, 12.06], [0.292, 7.362, 5.158], [6.07, 0.211, 11.018], [10.112, 2.043, 14.061], [8.717, 0.44, 5.859], [3.476, 9.358, 5.733], [0.119, 4.393, 5.576], [10.071, 3.192, 6.57], [9.949, 9.388, 13.261], [9.642, 1.796, 5.857], [0.574, 0.648, 8.358], [4.446, 0.51, 10.867], [3.113, 4.818, 9.546], [7.294, 4.245, 11.178], [8.234, 5.179, 7.472], [9.973, 0.466, 13.569], [5.866, 0.78, 7.36], [6.629, 5.843, 23.346], [3.317, 5.957, 17.459], [4.88, 6.956, 23.055], [10.385, 6.738, 19.245], [6.628, 4.47, 24.818], [4.898, 4.116, 20.79], [1.382, 3.179, 24.446], [4.811, 7.998, 19.21], [3.131, 4.47, 24.817], [6.7, 0.342, 21.19], [8.38, 8.43, 24.442], [3.132, 1.515, 19.535], [1.383, 9.685, 22.86], [6.62, 8.83, 16.133], [8.333, 4.348, 20.616], [3.146, 8.248, 21.101], [3.129, 5.843, 23.344], [3.13, 9.72, 24.818], [10.13, 0.596, 23.342], [10.13, 4.473, 24.819], [3.13, 2.029, 24.873], [6.63, 7.279, 24.871], [1.379, 9.356, 20.74], [1.382, 4.434, 22.862], [3.197, 6.778, 19.623], [10.142, 5.551, 21.125], [6.689, 8.258, 20.958], [1.465, 2.737, 19.23], [8.394, 0.44, 19.179], [8.378, 4.434, 22.863], [8.38, 3.179, 24.446], [8.43, 5.97, 19.239], [10.13, 2.031, 24.87], [3.129, 7.279, 24.869], [4.88, 1.708, 23.056], [10.13, 7.282, 24.87], [10.096, 0.277, 21.191], [9.771, 2.196, 17.556], [1.604, 7.955, 19.189], [8.378, 9.684, 22.858], [6.229, 6.47, 17.149], [4.888, 0.348, 19.443], [1.473, 5.469, 19.361], [3.068, 0.266, 21.215], [8.38, 6.959, 23.055], [3.214, 5.533, 21.228], [6.636, 5.59, 21.146], [10.289, 1.549, 19.397], [4.983, 5.426, 19.233], [7.864, 3.235, 18.835], [6.554, 1.642, 19.51], [6.63, 0.594, 23.346], [9.968, 3.044, 20.734], [3.189, 3.002, 21.004], [10.129, 9.722, 24.812], [1.381, 8.43, 24.442], [4.88, 9.681, 22.861], [1.382, 1.711, 23.055], [8.346, 9.524, 20.735], [1.353, 4.09, 20.766], [4.881, 4.432, 22.86], [6.631, 2.029, 24.872], [6.631, 9.72, 24.817], [4.881, 8.427, 24.444], [1.37, 0.233, 19.295], [8.38, 1.71, 23.054], [3.13, 0.594, 23.346], [6.537, 6.857, 19.418], [1.38, 6.959, 23.054], [4.874, 9.374, 20.783], [10.129, 5.845, 23.346], [4.881, 3.178, 24.444], [8.972, 4.829, 16.629], [0.944, 2.282, 14.971], [4.856, 2.864, 19.008], [8.867, 2.504, 15.005], [3.141, 1.304, 17.475], [3.288, 0.629, 14.772], [8.622, 8.766, 12.632], [8.448, 3.223, 16.74], [6.653, 3.313, 16.535], [8.923, 10.301, 16.32], [0.921, 2.339, 10.38], [4.949, 4.311, 17.218], [0.981, 0.342, 16.552], [4.12, 7.702, 15.567], [5.188, 5.371, 15.073], [9.981, 8.269, 20.565], [3.482, 3.287, 15.733], [5.715, 7.028, 15.464], [6.501, 0.787, 17.448], [3.742, 4.225, 13.572], [1.804, 8.417, 16.146], [10.155, 8.639, 14.694], [6.634, 3.03, 21.008], [2.534, 1.715, 15.836], [0.178, 9.308, 16.351], [7.484, 9.841, 17.299], [0.633, 6.211, 17.054], [2.142, 6.581, 16.243], [7.564, 8.625, 18.68]]}, "structure_after_r2SCAN": {"cell_angstrom": [10.5, 10.5, 30.0], "elements": "O O Si O O O O O O Si Si Si Si O O Si O Si O O O Si Si O O Si O O Si O O O O Si O Si Si O O Si O O O O O O O O Si O O O Si O O O O Si Si Si Si O Si Si O O O O O Si O O Hf O O Hf O Hf Hf O O O Hf Hf O O Hf O Hf O Hf O O O Hf O Hf O O O O O Hf O O O O O O O O O O O O O O O O Hf O O Hf Hf O O O Hf O O Hf Hf O O O Hf O O Hf Hf O Hf Hf Hf O O O O O O O W O O O Yb O O O O O W O Yb O O O W W W O W O", "tags": "11001001010010001110111011101010100111100110100101100101011000010011101021212121212121112222221211111221222211121111211111121122221122221221212211111111111111111111111111111", "positions_angstrom": [[5.053, 3.132, 10.484], [4.215, 8.973, 9.597], [0.344, 5.976, 6.054], [9.718, 9.804, 5.243], [2.468, 2.918, 12.487], [4.152, 6.838, 7.741], [7.251, 0.693, 5.127], [5.589, 5.596, 9.748], [0.529, 8.757, 7.362], [6.222, 3.055, 11.644], [0.458, 9.596, 8.734], [3.5, 6.407, 6.314], [7.196, 8.069, 12.368], [6.832, 5.11, 6.604], [0.654, 3.058, 7.786], [5.507, 4.121, 6.473], [6.827, 10.367, 9.599], [1.07, 8.347, 10.789], [8.037, 5.63, 9.005], [6.113, 8.684, 7.747], [1.056, 4.745, 11.206], [4.694, 4.27, 9.416], [7.104, 5.578, 10.341], [4.323, 5.068, 5.857], [0.772, 8.777, 12.283], [3.415, 10.441, 9.789], [10.176, 8.325, 17.67], [5.189, 3.599, 7.981], [1.333, 1.983, 8.865], [5.562, 2.706, 5.601], [2.288, 5.555, 14.66], [8.28, 10.356, 7.33], [5.638, 3.38, 13.06], [6.818, 10.139, 8.014], [4.544, 0.043, 5.211], [1.101, 3.197, 11.743], [2.448, 5.52, 10.845], [6.778, 1.504, 11.582], [10.233, 8.68, 9.842], [5.759, 1.071, 5.764], [3.595, 9.379, 7.361], [6.255, 9.316, 11.926], [6.652, 7.391, 13.749], [9.48, 6.137, 6.984], [1.855, 7.03, 10.421], [8.721, 3.647, 7.335], [3.735, 7.748, 5.352], [1.867, 9.631, 9.935], [0.486, 8.895, 5.727], [2.875, 1.273, 8.957], [7.339, 6.916, 11.231], [1.92, 6.02, 6.532], [4.563, 8.34, 8.165], [10.304, 2.838, 12.665], [1.916, 9.595, 5.283], [3.505, 5.628, 12.01], [0.292, 7.362, 5.158], [6.08, 0.159, 11.034], [10.216, 1.936, 14.009], [8.717, 0.44, 5.859], [3.476, 9.358, 5.733], [0.119, 4.393, 5.576], [10.071, 3.192, 6.57], [10.014, 9.286, 13.217], [9.642, 1.796, 5.857], [0.574, 0.648, 8.358], [4.452, 0.47, 10.898], [3.127, 4.746, 9.518], [7.337, 4.184, 11.143], [8.234, 5.179, 7.472], [10.11, 0.364, 13.492], [5.866, 0.78, 7.36], [6.777, 5.575, 23.197], [3.447, 5.801, 17.366], [5.028, 6.689, 22.906], [10.527, 6.506, 19.135], [6.775, 4.202, 24.669], [5.036, 3.886, 20.66], [1.529, 2.912, 24.297], [4.958, 7.766, 19.112], [3.278, 4.203, 24.668], [6.859, 0.097, 21.052], [8.528, 8.162, 24.293], [3.281, 1.281, 19.413], [1.53, 9.417, 22.71], [6.781, 8.671, 16.067], [8.478, 4.125, 20.504], [3.285, 8.014, 20.965], [3.276, 5.575, 23.194], [3.277, 9.452, 24.669], [10.278, 0.329, 23.193], [10.278, 4.205, 24.67], [3.278, 1.762, 24.723], [6.778, 7.012, 24.722], [1.52, 9.122, 20.603], [1.529, 4.166, 22.713], [3.337, 6.555, 19.512], [10.29, 5.309, 20.995], [6.832, 8.019, 20.853], [1.615, 2.497, 19.114], [8.539, 0.218, 19.044], [8.526, 4.167, 22.714], [8.528, 2.911, 24.296], [8.574, 5.756, 19.145], [10.278, 1.763, 24.721], [3.277, 7.011, 24.719], [5.028, 1.44, 22.906], [10.278, 7.014, 24.721], [10.24, 0.035, 21.049], [9.915, 2.016, 17.483], [1.739, 7.721, 19.073], [8.526, 9.416, 22.709], [6.379, 6.297, 17.085], [5.04, 0.129, 19.338], [1.613, 5.242, 19.246], [3.212, 0.016, 21.073], [8.527, 6.691, 22.905], [3.36, 5.285, 21.09], [6.775, 5.345, 21.013], [10.447, 1.319, 19.286], [5.12, 5.211, 19.118], [7.982, 3.026, 18.732], [6.682, 1.428, 19.416], [6.777, 0.326, 23.196], [10.108, 2.822, 20.582], [3.336, 2.761, 20.867], [10.277, 9.455, 24.662], [1.529, 8.162, 24.293], [5.027, 9.413, 22.712], [1.529, 1.443, 22.906], [8.482, 9.278, 20.606], [1.501, 3.85, 20.63], [5.029, 4.164, 22.711], [6.778, 1.762, 24.722], [6.778, 9.453, 24.668], [5.028, 8.159, 24.295], [1.521, -0.001, 19.164], [8.527, 1.442, 22.905], [3.277, 0.326, 23.197], [6.684, 6.638, 19.313], [1.527, 6.692, 22.904], [5.015, 9.134, 20.654], [10.277, 5.577, 23.197], [5.029, 2.91, 24.295], [9.16, 4.653, 16.593], [1.076, 2.17, 14.869], [5.003, 2.646, 18.896], [8.961, 2.336, 14.946], [3.332, 1.107, 17.351], [3.439, 0.54, 14.611], [8.659, 8.748, 12.568], [8.571, 3.054, 16.7], [6.776, 3.2, 16.432], [9.067, 10.194, 16.209], [0.921, 2.324, 10.354], [5.062, 4.14, 17.124], [1.142, 0.227, 16.445], [4.24, 7.58, 15.568], [5.289, 5.248, 15.004], [10.121, 8.044, 20.427], [3.581, 3.177, 15.668], [5.845, 6.899, 15.426], [6.659, 0.648, 17.352], [3.797, 4.172, 13.536], [1.917, 8.3, 16.001], [10.215, 8.485, 14.617], [6.772, 2.8, 20.894], [2.664, 1.562, 15.74], [0.295, 9.193, 16.259], [7.656, 9.694, 17.238], [0.765, 6.084, 16.982], [2.272, 6.464, 16.155], [7.698, 8.427, 18.601]]}, "run_times": ["melt and quench of 2 cells with the learned potential PET-MAD, 64 runs (173 atoms): 2,274 to 6,916 s each on 4 vCPUs (AMD EPYC, Intel Xeon).", "r²SCAN relaxation in VASP, 128 runs (173 atoms): 1,358 to 14,206 s each on 16 vCPUs (AMD EPYC, Intel Xeon).", "HSE06 single point in VASP, 4 runs (173 atoms): 2,264 to 3,886 s each on 16 vCPUs (AMD EPYC, Intel Xeon)."]}